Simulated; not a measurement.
{"step": "SiBrI* → SiI* + Br*", "face": "Mo₅Si₃(110)", "about": "Part of a network of reactions for the thermal atomic layer deposition of Mo5Si3 on itself. The slab was cut from the crystal at rev-vdW-DF2's lattice (a = 9.661, c = 4.905 Å), and is 6.8 Å thick, with its lowest 39% of atoms held and Si outermost. In rev-vdW-DF2 it had the lowest surface energy of 18 endings of 3 low-index faces that aren't polar, each in its smallest cell, at chemical potentials midway between those of the film's equilibria with its two neighbouring solids. In rev-vdW-DF2's tests of this slab with Cl, CO and an adatom, a finer k-mesh than the energies' moved an energy of adsorption by up to 0.01 eV (0.7%), a wider cell (where the site was the same) by 0.010 eV (0.5%), and more held layers by 0.11 eV (5.8%), where the percentages are of those energies' mean size.", "method": "Plane-wave PAW DFT in our DFT code. rev-vdW-DF2 made the structures and vibrations, from starts that learned potentials proposed, and r²SCAN+rVV10, optB88-vdW and RPBE are single points on those structures. optB88-vdW is close kin to rev-vdW-DF2, so their agreement shows little, and RPBE has no dispersion, so it binds large fragments too weakly. A star marks what is adsorbed. Each fragment is alone in its cell on a clean face, where a film that grows is crowded and rough. Energies are electronic, with no zero-point energy unless they say so. The slab is Mo30Si24, with its lowest 21 atoms held, in a cell of 1.01 nm² by 22.5 Å, with a dipole correction. Its k-mesh is 2×2 shifted for structures and 3×3 for energies, which are extrapolated from a Gaussian smearing of 0.2 eV. Each energy had a search for lower electronic states. rev-vdW-DF2's also tested for a magnet, and the other methods have spin only where it found one. Wavenumbers are with the slab held still, so by the reduced mass the stretch of a bond to one of its atoms is too low, by up to about half where that atom is much the lighter. Reactants and products are each at their lowest found, and apart, from runs that aren't among those timed here. Atoms count as bonded within 1.22 times the sum of their covalent radii plus 0.1 Å, and hollows of different stacking aren't told apart.", "search": "The learned potential PET-MAD began 18 scans and 40 guesses with the bonds half made, and refined the lowest, which it also tried at 24 other places. Another learned potential climbed from 32 copies of the lowest tops. DFT tried 2 of the lowest paths, and a lower one may exist. Moves between sites and conformers are taken to be faster than the step. One calculator jumped between all these structures, which is the likely cause of any warning on its trajectory's energy.", "known_errors": ["Against 15 barriers of small molecules on Ru, Rh, Ir and NiAl, derived from measurements (three are those of functionals that match molecular beams, one of them RPBE), the mean absolute error was 0.41 eV (46% of the mean size) in rev-vdW-DF2, 0.50 (55%) in r²SCAN+rVV10, 0.35 (39%) in optB88-vdW and 0.16 (18%) in RPBE. On average rev-vdW-DF2 put the 7 from the gas 0.56 eV (77%) too low, the 5 splittings on the surface 0.29 eV (31%) too low and the 3 recombinations 0.28 eV (22%) too high. In rev-vdW-DF2, 29 differences between them of over 0.2 eV (0.87 on average) were 58% off, and 86% had the right sign. So rev-vdW-DF2 missed our pass mark (0.2 eV and 25%, with differences under 50% off and 85% right in sign). RPBE met it. Trends between faces are barely tested. No measured case had a halogen, a precursor or a large ligand, or was on Mo or a silicide.", "A random 162 steps were searched again on PET-MAD alone, about three times as hard and from another seed. In rev-vdW-DF2 its top was over 0.1 eV lower (about 14% of a typical barrier) in 24, and that much higher in 11. Only 10 of the lower ones were converged saddles that lead to the products, and those were at most 0.5 eV lower.", "As a test of the program alone, VASP made r²SCAN+rVV10 single points on the same structures for 1099 steps of smaller fragments without spin. Its barriers differed from our DFT code's by a mean 0.004 eV (0.6% of their mean size), and by at most 0.03."], "outcome": "The top is a saddle that was converged on DFT's forces, with a negative curvature along its mode. DFT relaxations from its two sides gave the structures before and after it. Those could stop at 0.05 eV/Å, so either may be a shelf and no true minimum.", "top_above_the_reactants_eV": {"rev-vdW-DF2": 0.58, "r²SCAN+rVV10": 0.66, "optB88-vdW": 0.61, "RPBE": 0.61, "range": "0.08 eV, 13% of their mean size (0.08 eV without RPBE)"}, "reaction_energy_eV": {"rev-vdW-DF2": -0.49, "r²SCAN+rVV10": -0.55, "optB88-vdW": -0.46, "RPBE": -0.42, "range": "0.13 eV, 27% of their mean size (0.09 eV without RPBE)", "signs": "agree"}, "rates": {"about": "By transition-state theory, at kT/h over the highest in free energy of the top and the two sides, with no tunnelling, diffusion or count of equivalent paths. Where two fragments meet, a constant is per site, and is to be multiplied by both coverages. The adsorbate's atoms vibrate harmonically on a rigid slab, with imaginary modes and those under 50 cm⁻¹ raised to that, which understates the entropy of what is loosely bound.", "°C": [200, 300, 400], "forward": {"rev-vdW-DF2_zero_point_change_to_the_top_eV": -0.01, "rev-vdW-DF2_prefactor_over_the_top_at_300_°C_per_s": "3.5e+12", "log10_rate_constant_per_s": {"rev-vdW-DF2": [6.4, 7.5, 8.3], "r²SCAN+rVV10": [5.7, 6.9, 7.8], "optB88-vdW": [6.2, 7.3, 8.1], "RPBE": [6.1, 7.3, 8.1], "range": [0.7, 0.6, 0.5], "range_without_RPBE": [0.7, 0.6, 0.5]}}, "backward": {"rev-vdW-DF2_zero_point_change_to_the_top_eV": -0.01, "rev-vdW-DF2_prefactor_over_the_top_at_300_°C_per_s": "5.8e+12", "log10_rate_constant_per_s": {"rev-vdW-DF2": [1.4, 3.4, 4.8], "r²SCAN+rVV10": [0.1, 2.3, 3.9], "optB88-vdW": [1.6, 3.5, 4.9], "RPBE": [1.9, 3.8, 5.1], "range": [1.8, 1.5, 1.2], "range_without_RPBE": [1.5, 1.2, 1.0]}}}, "in_rev-vdW-DF2": {"apart": {"SiBrI*": "Si to 2 Mo", "Br*": "Br to 2 Mo", "SiI*": "Si to 2 Mo and 1 Si"}, "along_the_path": {"before": {"eV_against_the_top_on_the_structures_mesh": -0.55, "parting_Br1–Si2_Å": 2.28, "bonded": "Si to 2 Mo"}, "top": {"eV_against_the_top_on_the_structures_mesh": 0.0, "parting_Br1–Si2_Å": 2.74, "bonded": "Br to 1 Si; Si to 2 Mo and 1 Si"}, "after": {"eV_against_the_top_on_the_structures_mesh": -1.01, "parting_Br1–Si2_Å": 4.51, "bonded": "Br to 2 Mo; Si to 2 Mo and 1 Si"}}, "at_the_top": {"bonds_to_the_slab_Å": {"Br1–Si(s)": [2.8], "Si2–Mo(s)": [2.46, 2.46], "Si2–Si(s)": [2.83]}, "own_bonds_Å": {"Br1–Si2": 2.74, "Si2–I3": 2.47}, "bader_charge_e": -0.42, "bader_charges_e": {"Br1": -0.5, "Si2": 0.51, "I3": -0.43}, "work_function_eV": {"clean": 4.92, "with_it": 5.08}, "d_band_centre_of_the_bonded_atoms_when_clean_eV": -0.32, "largest_move_of_a_slab_atom_Å": 0.17, "wavenumbers_cm-1": "95i 25 33 51 75 102 160 242 433", "structure_Å": "Br1 0.00 0.00 1.62; Si2 -1.97 1.83 1.08; I3 -2.49 2.32 3.44; Si(s) -0.61 0.56 -1.05; Mo(s) -1.39 3.21 -0.86; Mo(s) -3.31 1.14 -0.86"}}, "run_times": ["a search for a fragment's poses with the learned potential PET-MAD (57 atoms): 357 s on 16 vCPUs (AMD EPYC).", "a search for a step's saddles with the learned potential PET-MAD (57 atoms): 398 s on 16 vCPUs (Intel Xeon).", "rev-vdW-DF2 search for a saddle and its ends in our DFT code, with the learned potential PET-MAD choosing the steps (57 atoms): 417 s on 16 vCPUs (Intel Xeon).", "rev-vdW-DF2 relaxation of a slab in our DFT code (54 atoms): 20 s on 16 vCPUs (AMD EPYC).", "rev-vdW-DF2 single point on a slab in our DFT code, with a search for lower electronic states, 3 runs (54 to 57 atoms): 14 to 180 s each on 16 vCPUs (AMD EPYC, Intel Xeon).", "r²SCAN+rVV10 single point on a slab in our DFT code, with a search for lower electronic states, 2 runs (54 to 57 atoms): 103 to 105 s each on 16 vCPUs (AMD EPYC, Intel Xeon).", "optB88-vdW single point on a slab in our DFT code, with a search for lower electronic states, 2 runs (54 to 57 atoms): 19 to 35 s each on 16 vCPUs (AMD EPYC).", "RPBE single point on a slab in our DFT code, with a search for lower electronic states, 2 runs (54 to 57 atoms): 16 to 25 s each on 16 vCPUs (AMD EPYC, Intel Xeon).", "searches for saddles and their ends with a learned potential, and not DFT (57 atoms): 13 s on one shared H100.", "rev-vdW-DF2 force constants of an adsorbate by finite differences in our DFT code (57 atoms): 195 s on 16 vCPUs (AMD EPYC)."]}